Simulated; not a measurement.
{"material": "amorphous As₁₂S₅₇Se₃₁", "family": "infrared chalcogenide glasses", "design": {"base": "S", "second": "Se", "second_percent": 31, "third": "As", "third_percent": 12, "fourth": null, "fourth_percent": 0}, "nominal_atomic_percent": {"As": 12.0, "S": 57.0, "Se": 31.0}, "method": "One cell of this glass, which learned potentials quenched from the melt and DFT then relaxed. One cell's values scatter about the glass's. The melts were cooled under a load, which was chosen to bring six trial glasses near their measured densities. So fast a quench leaves more disorder than a real glass has, and the composition may really crystallise or unmix. VASP then calculated the cells in r²SCAN+rVV10 at one k-point, without spin. A cell counts as relaxed if no force is over 0.15 eV/Å. A learned potential proposes how the ions follow a strain or a field, and directions in which it slides are pinned. That can leave one cell's modulus a fifth too high. The moduli are Voigt's averages, an upper bound. Neighbours are counted within 0.4 Å of the sum of their covalent radii but not across four-membered rings, and their means are over the atoms. The mean bond length averages each kind of bond's median. The formation energy is from the elements' crystals and molecules, whose runs had their own cutoff and k-meshes, with no correction. The electrons' responses are plain r²SCAN's. The spectrum is of independent electrons on a finer mesh, with the empty bands raised by HSE06's shift. Tauc's line is fitted where α is 100,000 to 400,000 per cm. The index is at 1550 nm, from that spectrum alone. The index leaves out the defects' absorption, below the Tauc gap or under 0.25 eV in r²SCAN. A nearly gapless cell's index can be a fifth from the others'.", "check_against_measurements": {"summary": "Against measurements on chalcogenide films and glasses, this method's mean error, and its root-mean-square error in a change, were: density 3% low and 4% (32 cases, and 1 with no value); Young's modulus 14% low and 20% (32 cases); index 7% high and 11% (18 cases); dielectric constant κ 4% high and 24% (8 cases, and 2 with no value); Tauc gap 22% low and 29% (27 cases). Over amorphous materials of all sorts, they were 1% high and 2% for 50 bond lengths, and 1% high and 13% for 53 coordination numbers. Between like materials the Tauc gap did no better than predicting no change. There were too few cases to judge dielectric constant κ. No formation energy or thermal conductivity was compared.", "properties": {"density": {"bar": "met", "least_change_taken_as_resolved": "10%"}, "Young's modulus": {"bar": "missed, with an error in a change of 20%, against a bar of 13% and 44% for predicting no change", "least_change_taken_as_resolved": "22%"}, "refractive index": {"bar": "missed, with an error in a change of 11%, against a bar of 3.5% and 22% for predicting no change", "least_change_taken_as_resolved": "13%"}, "mean bond length": {"bar": "missed, with an error in a change of 2.7% among films, against a bar of 2% and 22% for predicting no change", "least_change_taken_as_resolved": "4%"}, "mean coordination number": {"bar": "missed, with an error in a change of 13% (15% among films), against a bar of 10% and 69% for predicting no change", "least_change_taken_as_resolved": "17%"}}, "failed": {"Tauc gap, between like materials": "an error in a change of 29%, against a bar of 9% and 24% for predicting no change"}}, "atoms_in_the_cell": {"As": 12, "S": 57, "Se": 31}, "density_g_per_cm3": 2.961, "youngs_modulus_gpa": 8.928, "mean_coordination": 2.12, "mean_bond_length_angstrom": 2.215, "formation_energy_ev_per_atom": 0.053, "static_dielectric_constant": 5.983, "refractive_index": 2.295, "tauc_gap_ev": 2.027, "bulk_modulus_gpa": 9.034, "shear_modulus_gpa": 3.343, "electronic_dielectric_constant": 5.268, "hse06_gap_between_levels_at_gamma_ev": 2.276, "failures": [], "structure_from_the_learned_potential": {"cubic_cell_side_angstrom": 13.948, "positions_angstrom": {"As": [[8.924, 2.111, 6.631], [13.193, 11.955, 13.545], [7.468, 9.275, 9.468], [5.913, 3.324, 6.973], [6.544, 10.374, 5.53], [0.708, 8.218, 9.396], [8.161, 9.919, 12.858], [2.512, 5.095, 9.828], [13.579, 13.219, 6.658], [6.284, 13.821, 6.653], [11.179, 12.649, 10.205], [2.5, 3.413, 1.578]], "S": [[0.984, 0.129, 5.131], [11.537, 2.241, 10.3], [6.015, 13.239, 9.887], [3.301, 10.514, 1.795], [8.289, 3.381, 0.129], [9.447, 11.768, 13.173], [6.108, 12.71, 11.879], [3.826, 6.995, 9.915], [3.206, 13.427, 8.112], [12.65, 12.603, 1.713], [6.06, 10.685, 12.115], [0.556, 8.844, 0.845], [6.348, 2.632, 13.478], [11.494, 13.353, 5.643], [1.167, 2.841, 3.321], [2.621, 8.918, 0.682], [8.573, 8.135, 7.839], [0.469, 5.961, 9.345], [9.361, 12.949, 11.507], [7.327, 2.201, 8.324], [8.181, 0.285, 5.487], [1.462, 12.478, 3.833], [2.985, 5.624, 1.822], [8.104, 6.181, 8.375], [5.134, 6.641, 13.079], [9.107, 9.073, 10.987], [2.474, 3.218, 4.878], [11.715, 0.645, 4.02], [3.811, 6.417, 6.755], [3.64, 9.721, 3.629], [2.887, 6.899, 5.021], [12.313, 11.023, 2.883], [6.532, 6.127, 11.758], [10.119, 6.885, 5.296], [2.646, 11.514, 8.497], [13.918, 7.744, 2.459], [0.849, 1.622, 11.461], [4.16, 0.761, 2.704], [0.781, 8.718, 7.152], [13.899, 1.489, 13.388], [1.739, 10.829, 11.751], [6.708, 2.523, 11.524], [4.167, 0.255, 9.74], [1.23, 2.457, 7.993], [11.119, 5.636, 4.04], [9.081, 9.412, 3.483], [10.657, 2.343, 4.275], [6.838, 13.452, 0.939], [5.568, 7.465, 6.894], [2.27, 4.685, 12.04], [4.484, 2.749, 2.459], [10.66, 2.735, 12.004], [4.923, 1.538, 5.969], [12.439, 0.15, 13.054], [10.929, 5.588, 10.143], [9.961, 8.377, 1.939], [5.083, 9.469, 7.089]], "Se": [[8.254, 3.663, 2.239], [13.026, 6.002, 12.389], [11.796, 5.649, 0.384], [1.601, 12.37, 13.29], [5.746, 9.018, 3.654], [5.208, 12.299, 5.096], [13.664, 5.622, 1.827], [0.276, 10.748, 4.216], [5.791, 4.373, 10.584], [2.768, 2.541, 11.899], [1.365, 4.122, 6.528], [13.497, 7.331, 6.029], [7.732, 3.891, 5.461], [11.974, 3.952, 5.222], [3.614, 7.896, 11.859], [6.732, 11.369, 1.748], [4.318, 6.017, 3.477], [10.346, 0.696, 9.142], [12.33, 8.639, 9.785], [13.242, 1.459, 7.714], [7.343, 5.908, 2.507], [0.872, 11.56, 9.83], [12.816, 8.348, 12.049], [8.271, 7.323, 0.923], [8.165, 11.368, 8.374], [8.746, 11.534, 3.052], [9.616, 4.763, 11.628], [9.979, 5.089, 8.195], [4.67, 13.777, 0.774], [11.537, 8.599, 5.487], [10.476, 11.228, 8.341]]}}, "structure_relaxed_by_dft": {"cubic_cell_side_angstrom": 14.263, "positions_angstrom": {"As": [[8.918, 2.17, 6.587], [14.119, 12.478, 0.144], [7.845, 9.846, 9.583], [5.932, 3.154, 7.442], [6.475, 10.587, 5.676], [0.646, 8.292, 9.454], [8.593, 10.305, 13.085], [2.491, 5.21, 9.927], [13.321, 0.045, 7.085], [6.424, 13.989, 6.836], [11.498, 13.064, 10.429], [2.583, 3.442, 1.675]], "S": [[0.788, 14.028, 5.602], [11.955, 2.344, 10.444], [6.312, 13.569, 10.454], [3.435, 10.648, 1.695], [8.254, 2.708, 0.041], [9.676, 12.295, 13.316], [6.316, 12.923, 12.405], [3.811, 7.135, 9.969], [3.579, 13.3, 8.55], [0.541, 13.355, 2.106], [6.39, 10.884, 12.58], [0.717, 9.03, 0.875], [6.368, 2.318, 13.471], [11.448, 13.863, 5.857], [1.275, 2.791, 3.441], [2.773, 8.957, 0.72], [8.795, 8.536, 7.974], [0.444, 6.059, 9.394], [9.569, 13.337, 11.575], [7.609, 2.052, 8.489], [8.108, 0.351, 5.462], [1.206, 12.13, 6.045], [2.967, 5.691, 1.773], [8.345, 6.594, 8.511], [5.319, 6.953, 13.124], [9.458, 9.581, 11.118], [2.484, 2.897, 5.08], [11.554, 0.5, 3.998], [4.132, 6.475, 6.708], [3.603, 10.103, 3.638], [3.107, 7.039, 5.057], [13.406, 12.386, 3.292], [6.694, 6.426, 11.777], [10.356, 6.522, 5.502], [2.893, 11.46, 9.059], [0.093, 8.131, 2.597], [0.984, 1.687, 11.65], [4.57, 1.075, 3.167], [0.552, 8.772, 7.183], [0.107, 1.626, 13.589], [1.291, 10.956, 11.931], [6.795, 2.725, 11.529], [4.387, 14.262, 10.173], [0.651, 2.956, 7.95], [10.449, 5.515, 3.716], [9.029, 9.397, 3.687], [10.431, 2.18, 3.925], [6.971, 13.637, 1.181], [5.774, 7.704, 7.008], [2.252, 4.848, 12.149], [4.654, 2.981, 2.46], [11.177, 2.745, 12.23], [4.86, 1.35, 6.552], [13.081, 0.082, 13.506], [10.925, 5.858, 10.773], [10.024, 8.496, 2.139], [5.09, 9.612, 7.3]], "Se": [[8.167, 3.816, 1.921], [13.287, 6.043, 12.937], [12.043, 6.055, 0.644], [1.984, 12.537, 13.308], [5.663, 9.273, 3.825], [5.251, 12.59, 5.223], [13.837, 6.003, 2.166], [0.053, 10.826, 4.435], [5.823, 4.593, 10.797], [2.85, 2.712, 12.059], [1.614, 4.328, 6.511], [13.85, 7.219, 5.999], [7.442, 3.874, 5.668], [11.941, 3.918, 3.862], [3.679, 8.082, 11.899], [7.277, 11.547, 1.66], [4.377, 6.336, 3.308], [10.802, 0.793, 9.266], [12.647, 8.688, 10.193], [13.04, 2.424, 6.919], [7.256, 5.986, 1.754], [0.874, 11.788, 9.945], [13.458, 8.346, 12.377], [8.508, 7.677, 0.71], [8.686, 11.801, 8.307], [8.938, 11.575, 3.432], [9.768, 4.527, 12.056], [10.247, 5.511, 8.707], [4.784, 13.956, 1.47], [11.768, 8.209, 5.355], [10.972, 11.57, 8.563]]}}, "run_times": ["melt and quench on a learned NEP in LAMMPS, and an anneal on PET-MAD-S 1.6, 6 runs (100 atoms): 1,083 to 1,285 s each on 4 vCPUs (AMD EPYC).", "r²SCAN+rVV10 relaxation in VASP, 6 runs (100 atoms): 821 to 5,726 s each on 16 vCPUs (AMD EPYC, Intel Xeon).", "r²SCAN response to a field in VASP, 2 runs (100 atoms): 1,386 to 1,749 s each on 16 vCPUs (AMD EPYC, Intel Xeon).", "r²SCAN+rVV10 force constants in VASP, 2 runs (100 atoms): 691 to 879 s each on 16 vCPUs (AMD EPYC).", "r²SCAN+rVV10 elastic constants in VASP, 5 runs (100 atoms): 849 to 5,086 s each on 16 vCPUs (AMD EPYC, Intel Xeon).", "HSE06 levels in VASP, 4 runs (100 atoms): 150 to 1,577 s each on 16 vCPUs (AMD EPYC).", "r²SCAN optical spectrum in VASP, 4 runs (100 atoms): 1,021 to 2,397 s each on 16 vCPUs (AMD EPYC).", "r²SCAN response to a field in VASP, with no result, 2 runs: 222 to 992 s each on 16 vCPUs (AMD EPYC).", "r²SCAN+rVV10 elastic constants in VASP, with no result: 310 s on 16 vCPUs (AMD EPYC)."]}